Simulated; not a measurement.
{"formula": "NbAs", "space_group": "I4_1md", "property": "dilute substitutional solute", "of": {"solute": "Ir"}, "method": {"name": "r²SCAN supercell, relaxed in a fixed cell and corrected for its strain", "program": "our DFT code", "known_error": "In pure non-magnetic metals, plain r²SCAN missed 22 measured heats of solution by 0.13 eV on average and up to 0.5, 32 changes of volume by 0.6 Å³ and up to 3.8, with transition metals' the worst, and 18 bindings with a vacancy by 0.07 eV and up to 0.2, and all three heats at saturation were 0.3 to 0.7 eV too high; no compound was checked."}, "notes": ["One atom of Ir took the place of one of Nb or As in a supercell of 48 atoms that repeats every 9.8 Å, and the atoms were relaxed in the fixed cell. Each of two unlike sites was calculated.", "No site between the atoms was calculated. Each relaxation kept its starting symmetry, so a lower form with less would have been missed. Zero-point motion and the entropy of vibrations are left out."], "caution": "Some of these results are doubtful; see the notes after them.", "values": {"replaces": "Nb", "heat_of_solution_from_its_element_eV": 1.43, "chemical_potential_of_the_replaced_atom_for_that_heat_from_its_element_eV": -1.35, "heat_of_solution_at_saturation_eV": 2.31, "change_of_volume_Å3_per_solute_atom": -2.7}, "structure": {"cell": {"a": 3.458, "c": 11.763}, "sites": [["Nb", "4a", 0, 0, 0], ["As", "4a", 0, 0, 0.4178]], "relaxed_in": "r²SCAN", "starting_structure": "a measured one from the Crystallography Open Database"}, "ground_state": {"method": "r²SCAN", "program": "our DFT code", "energy_above_hull_meV_per_atom": 0, "magnetic_order": "none"}, "notes_on_the_results": {"notes": ["Its heat of solution on Nb is 1.43 eV, counted from fcc Ir (space group Fm-3m). That is for the growth of the host that favours the solute most, with a chemical potential, counted from the element at 0 K, of −1.35 eV for Nb, in equilibrium with solid NbAs₂ from the Materials Project. It would be 2.23 eV on As, in the growth that favours each. So those differences aren't site preferences. In a growth in which the host is poorest in Nb, the Ir prefers the site of Nb to that of As by 1.81 eV. In a growth in which the host is poorest in As, the Ir prefers the site of As to that of Nb by 0.21 eV. At saturation the heat on Nb is 2.31 eV, with chemical potentials, counted from the elements at 0 K, of −0.56 eV for Ir and −1.03 eV for Nb, in equilibrium with solid IrAs₂ from the Materials Project and solid NbIr₃ from the Materials Project. The higher that is, the less dissolves.", "Relaxing moves the nearest atoms: 6 As by 0.01 Å inwards on average. By the cell's stress and the host's bulk modulus, each atom of Ir would shrink the crystal by 2.7 Å³, or 15% of a mean atom's volume. The Ir has next to no moment.", "Only the neutral solute was calculated. The host's bands only touch or overlap slightly, so the real crystal may have a gap, and a charged solute may then cost less.", "The remaining notes are on the crystal's structure and ground state.", "Only estimates put some other structures of this formula higher, so one may still be lower. They rest partly on a stored DFT result in ABINIT's r²SCAN, shifted by a fit to the scale of our DFT code's r²SCAN, and partly on a structure that a learned potential relaxed, and DFT didn't.", "The ground state's bands, in r²SCAN, touch or overlap only slightly, and that functional can close a real gap."]}, "run_times": {"this_property": ["Choice of a supercell: 3 s on 16 vCPUs (AMD EPYC).", "Our DFT code, r²SCAN single point, 7 runs: from 20 s (4 atoms, 2,304 k-points) to 2.2 min (48 atoms, 192 k-points) on 16 vCPUs (AMD EPYC), summing to 7.3 min.", "Our DFT code, r²SCAN relaxation in a fixed cell, 4 runs (48 atoms, 3×3×3 k-mesh): from 39 s (4 steps) to 62 s (5 steps) on 16 vCPUs, summing to 3.1 min.", "Together these used 2.8 vCPU-hours.", "Its runs, timed or not, include those on the perfect crystal, but not any shared ones behind its elements' energies and its competing phases."]}}